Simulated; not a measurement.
{"formula": "ZrTaNb", "space_group": "Imma", "property": "orbital make-up of the electronic states", "method": {"name": "r²SCAN, with Löwdin's projections of the states", "program": "our DFT code", "known_error": "In our tests on 61 crystals, our DFT code and VASP agreed within 0.05 eV on a centre and 1 point on a share nine times in ten, but another choice of orbitals often changes a share by 10 to 60% of itself, and typically moves a centre by 0.1 eV, or by 0.3 for an early metal's d and 0.7 for a metal's p."}, "notes": ["Our DFT code projects the states on free atoms' orbitals, made orthogonal by Löwdin's method, and our own script averages over energy, so counts and shares are approximate.", "A shell's centre is the mean energy of the middle 80% of its filled states, over all its element's atoms, and its marks are the means around their 10% and 90% points. Its count includes its share of the bonds, so a formally empty shell has one too.", "Energies are from the Fermi level, and states are counted down to −17 eV. A shell may have gaps between its marks, so its centre is a mean and needn't be a level. Weight in a distant band can pull a mark far out, and the centre too.", "Densities of states are of both spins, and are converged to about 5%, except beside narrow peaks and in dips. Those at the Fermi level are averaged over about 0.1 eV, so beside a steep edge they take in its tail.", "The rest of the states lies in shells that aren't named, such as most elements' outer s, or in no orbital, as between the atoms. Most metals' empty p shells aren't projected on, so their neighbours' counts and shares take in part of that weight.", "These states are calculated without spin–orbit coupling, which would split Ta 5d."], "values": {"filled_shells": {"Zr 4d": {"electrons_per_atom": 2.9, "centre_eV": -1.06, "lower_mark_eV": -3.0, "upper_mark_eV": -0.1}, "Ta 5d": {"electrons_per_atom": 4.0, "centre_eV": -1.41, "lower_mark_eV": -3.1, "upper_mark_eV": -0.3}, "Nb 4d": {"electrons_per_atom": 4.4, "centre_eV": -1.46, "lower_mark_eV": -3.2, "upper_mark_eV": -0.3}}, "states_at_the_fermi_level_per_eV_per_atom": 1.76, "mean_states_per_eV_per_atom_in_ranges_from_the_fermi_level": {"−1.5 to 0 eV": 1.69, "−0.3 to 0 eV": 2.15, "0 to 0.3 eV": 1.31, "0 to 1.5 eV": 0.61}, "shares_at_the_fermi_level_percent": {"Zr 4d": 33, "Ta 5d": 26, "Nb 4d": 25, "the rest": 15}, "states_at_the_fermi_level_per_eV_per_atom_of_its_element": {"Zr 4d": 1.76, "Ta 5d": 1.39, "Nb 4d": 1.32}}, "structure": {"cell": {"a": 5.371, "b": 5.695, "c": 7.913}, "sites": [["Zr", "4e", 0, 0.25, 0.6255], ["Ta", "4a", 0, 0, 0], ["Nb", "4c", 0.25, 0.25, 0.25]], "relaxed_in": "r²SCAN", "starting_structure": "a calculated one from the Alexandria database"}, "ground_state": {"method": "r²SCAN", "program": "our DFT code", "energy_above_hull_meV_per_atom": 70, "magnetic_order": "none"}, "notes_on_the_results": {"notes": ["Within 1.5 eV of the Fermi level the density of states, per eV and atom and averaged over about 0.1 eV, is highest (2.21) at −0.25 eV. It stays above half of that from −1.48 to +0.23 eV. Within 1.5 eV of the Fermi level it is lowest (0.33) at +0.60 eV."]}, "run_times": {"this_property": ["Our DFT code, r²SCAN single point with density of states (6 atoms, 9×9×9 k-mesh, 17×17×17 k-mesh for the density of states): 20 s on 16 vCPUs (AMD EPYC)."]}}